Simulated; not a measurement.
{"material": "amorphous SiO₂/largely crystalline HfO₂ with an oxide layer of 75% Mo and 25% Dy", "family": "dipole layers between amorphous silica and largely crystalline hafnia", "design": {"dopant": "Mo", "codopant": "Dy", "share": 25}, "added_cations_1e14_per_cm2": {"Dy": 1.81, "Mo": 5.44}, "method": "Learned potentials made this structure. NEP89 quenched the two films, and PET-MAD relaxed them, and then, with every mass set to 25 u, melted the middle of the stack at 5000 K, held it at 3200 K for 4.5 ps, cooled it to 1400 K in 9 ps and then to 100 K, and relaxed it. r²SCAN in our DFT code at 500 eV (PAW, Γ point, dipole correction) then relaxed it for up to 12 steps, towards 0.12 eV/Å. Atoms tagged 0 stayed where the potentials put them, and those tagged 2 moved as one body. The undoped stacks' and crystalline oxides' values were calculated beforehand in our DFT code, with the same PAW files. A threshold shift is the vacuum step of a blank, which is the same stack with a layer of HfO₂, less this stack's. The learned potential is poor for open 4f shells, so it melted Y in place of Dy, and only the DFT relaxation tells the two apart. There Dy is trivalent, with its 4f electrons held in the core, so their levels are left out of the gap.", "check_against_measurements": "This method missed its check: for six elements, differences between mean shifts were 0.32 V off, where 0.25 was allowed and predicting no change gives 0.44. That supports a large change's direction, and not its size. The other quantities are unchecked. Measured with Dy alone, in other stacks: about −0.25 V from a 1 nm cap, of which an unknown share reached the interface (Van Elshocht et al., Journal of Vacuum Science and Technology B 27, 209, 2009). No measured shift was compared for Mo.", "limits": "There is no silicon channel, gate metal or fixed charge, and the layer was put at the interface by hand. The potentials have no explicit long-range electrostatics. PET-MAD's energies favour large dipoles more than r²SCAN's do, so it probably exaggerates differences between layers. The slab's free faces can set its gap. The melt's height is fixed by an assumed volume for each oxide, which the added thickness mostly repeats.", "note": "This is one small glass. Its step scatters from glass to glass by 0.6 to 1.2 V, depending on the layer, so only the mean of many is a prediction. A state's shares are as our DFT code divides it among the atoms, and another division would give other shares.", "caution": "Some of these results are doubtful; see the notes after them.", "zero_of_the_shifts": "The blank only adds HfO₂ to HfO₂, which should shift nothing, yet its vacuum step lies 0.26 ± 0.05 V from that of the stack with no layer, for an unknown cause. So the zero of these shifts is unsure by about that much, and those from the blank were mostly more negative than the measured ones. This layer's mean shift is negative from the blank and positive from the stack with no layer, so the calculation doesn't show which way it moves a threshold.", "threshold_shift_of_all_cells_V": {"mean": -0.153, "standard_error": 0.077, "cells": 123, "mean_from_the_stack_with_no_layer": 0.105}, "r2SCAN": {"vacuum_step_hafnia_less_silica_eV": -0.89, "slab_gap_eV": 2.222, "highest_filled_state_shares": {"O": 0.95, "Si": 0.0, "Hf": 0.05, "Dy": 0.0, "Mo": 0.0}, "lowest_empty_state_shares": {"O": 0.4, "Si": 0.01, "Hf": 0.01, "Dy": 0.01, "Mo": 0.57}, "threshold_shift_V": -0.971, "largest_force_left_eV_per_angstrom": 0.254, "dopants": {"Dy": {"effective_coordination_number": 4.51, "oxygen_bond_angstrom": 2.229, "share_of_its_oxygens_on_Si": 0.5, "share_of_its_oxygens_on_Hf": 0.1}, "Mo": {"effective_coordination_number": 3.95, "oxygen_bond_angstrom": 1.786, "share_of_its_oxygens_on_Si": 0.21, "share_of_its_oxygens_on_Hf": 0.46}}, "Si_O_Si_bridges": 42, "oxygens_on_one_Si": 13, "O_O_bonds": 0}, "structure_from_the_learned_potentials": {"cell_angstrom": [10.5, 10.5, 30.0], "elements": "O O O O Si O Si O O O O O Si O O Si Si Si O Si Si O O O Si O Si O O Si O O O Si O O O O O Si Si O O Si O O O O O Si Si O O O O O O Si Si O Si O O O Si Si O O Si O O Si O Hf Hf O O O O O O O O O O O O Hf O O Hf Hf O O O Hf Hf O O Hf O Hf Hf O Hf Hf Hf Hf O O Hf O Hf O O O O O O O O O O Hf O O O O Hf Hf Hf Hf O O O O Hf O Hf O O Hf O O O Dy O O O O O Mo O Mo O O O O O Mo O O Mo O O Mo O Dy O O Mo O O", "tags": "01001111001000010100011011110001001000001110110010001011111100011010110121211222221112211222122211121112112111222212111121112122211212222221211111111111111111111111111111111", "positions_angstrom": [[7.958, 3.794, 7.472], [6.434, 8.83, 9.801], [5.118, 6.359, 5.172], [9.864, 5.05, 5.922], [3.202, 9.057, 9.388], [0.453, 2.885, 9.326], [5.618, 4.047, 11.015], [7.62, 8.954, 12.152], [9.252, 0.925, 7.624], [0.346, 1.408, 5.491], [6.834, 4.855, 11.728], [6.62, 9.999, 7.486], [1.799, 3.466, 8.435], [5.679, 4.941, 7.261], [5.818, 0.955, 5.313], [7.056, 8.382, 16.137], [1.825, 1.175, 6.168], [6.208, 8.834, 11.412], [1.164, 7.209, 6.379], [4.845, 2.131, 5.864], [5.746, 4.946, 5.628], [6.134, 3.776, 9.514], [8.793, 4.024, 10.288], [1.703, 10.051, 6.174], [2.54, 4.607, 11.055], [5.51, 7.39, 11.768], [0.42, 6.268, 11.61], [0.797, 4.685, 11.238], [5.318, 7.782, 7.502], [0.31, 5.913, 6.953], [3.46, 8.271, 5.827], [5.067, 2.656, 11.593], [8.858, 8.914, 8.653], [5.643, 9.071, 8.435], [3.896, 7.676, 9.839], [2.117, 8.838, 8.253], [7.311, 4.863, 5.164], [4.976, 3.59, 5.112], [1.847, 2.175, 7.456], [2.095, 8.552, 6.654], [9.295, 7.417, 9.256], [8.311, 7.936, 15.25], [8.721, 1.322, 9.932], [9.296, 1.217, 5.994], [8.48, 2.399, 16.93], [2.843, 3.86, 9.598], [4.357, 10.012, 8.753], [9.771, 6.56, 7.979], [8.062, 6.55, 9.908], [6.4, 3.652, 7.945], [5.002, 7.804, 5.902], [8.697, 2.614, 5.418], [0.016, 7.346, 10.392], [8.28, 0.032, 5.445], [0.241, 10.406, 9.825], [0.6, 9.53, 12.352], [4.336, 5.165, 11.142], [9.317, 0.059, 9.002], [9.655, 2.66, 10.266], [2.366, 6.263, 11.149], [6.719, 10.214, 5.849], [3.318, 1.574, 5.59], [5.481, 2.404, 7.374], [2.668, 3.627, 12.403], [1.194, 10.457, 11.137], [8.514, 4.124, 5.976], [2.595, 9.756, 10.682], [6.064, 8.851, 5.224], [8.208, 5.343, 11.012], [9.254, 6.005, 12.106], [1.253, 4.799, 7.686], [4.001, 6.92, 11.29], [6.281, 2.457, 23.064], [0.553, 7.732, 19.401], [7.746, 2.455, 24.457], [4.927, 1.225, 14.042], [8.182, 4.605, 15.111], [1.028, 5.957, 23.067], [1.028, 9.462, 23.064], [1.031, 2.46, 23.074], [9.004, 9.47, 22.866], [3.792, 7.711, 24.823], [4.928, 0.722, 21.284], [7.78, 4.073, 20.44], [7.333, 6.928, 19.966], [6.598, 4.203, 24.886], [3.755, 9.472, 22.868], [0.857, 0.499, 19.532], [10.421, 4.689, 16.819], [3.79, 4.209, 24.834], [5.168, 7.706, 23.358], [7.75, 5.954, 24.456], [5.061, 4.332, 21.18], [1.353, 7.71, 24.876], [9.006, 2.458, 22.875], [5.162, 0.708, 23.356], [4.048, 1.065, 12.241], [3.758, 9.977, 16.257], [5.202, 4.304, 17.115], [10.412, 0.71, 23.359], [4.897, 5.988, 19.13], [6.001, 7.716, 18.708], [3.809, 9.625, 20.665], [6.603, 7.705, 24.882], [3.676, 5.886, 20.768], [3.953, 2.457, 20.722], [7.75, 9.459, 24.453], [9.104, 2.453, 20.735], [7.986, 1.283, 19.592], [10.343, 0.823, 21.205], [2.5, 5.957, 24.453], [6.278, 9.457, 23.068], [2.499, 2.459, 24.461], [9.038, 4.209, 24.83], [10.065, 5.864, 19.187], [1.346, 0.707, 24.885], [5.192, 10.089, 11.731], [2.708, 1.04, 20.035], [2.531, 4.025, 20.736], [5.133, 2.704, 19.174], [9.037, 0.707, 24.831], [0.566, 7.747, 17.176], [10.254, 4.229, 21.204], [0.999, 4.383, 19.469], [6.595, 0.708, 24.882], [1.892, 9.152, 20.043], [3.788, 0.71, 24.83], [1.35, 4.211, 24.888], [10.415, 7.71, 23.354], [6.132, 4.359, 19.224], [7.789, 0.632, 17.793], [10.414, 4.207, 23.362], [10.14, 7.525, 21.159], [9.005, 5.96, 22.87], [9.042, 7.711, 24.823], [3.758, 5.955, 22.87], [2.499, 9.462, 24.451], [3.755, 2.462, 22.876], [5.162, 4.204, 23.361], [0.408, 4.35, 13.92], [6.279, 5.953, 23.071], [8.815, 5.93, 20.771], [10.125, 9.527, 18.727], [2.045, 6.324, 19.649], [4.501, 7.716, 21.207], [9.194, 8.272, 13.301], [4.899, 9.27, 19.087], [9.226, 10.472, 16.458], [10.047, 2.364, 11.872], [2.905, 10.208, 13.62], [3.282, 7.848, 12.538], [8.693, 4.156, 16.657], [1.37, 0.166, 17.276], [0.215, 9.522, 16.655], [2.864, 4.846, 15.503], [6.052, 7.272, 16.743], [7.641, 4.931, 17.88], [2.425, 3.815, 18.064], [1.938, 1.33, 11.66], [2.102, 8.663, 13.597], [1.139, 1.84, 14.187], [0.106, 2.496, 19.247], [0.936, 2.969, 12.955], [6.019, 1.11, 17.029], [7.376, 9.096, 17.644], [3.601, 3.758, 16.716], [3.719, 2.12, 16.123], [1.028, 5.982, 15.358], [2.462, 7.754, 15.047], [6.262, 9.582, 15.296], [5.008, 0.424, 15.679], [0.395, 9.158, 14.861], [0.726, 7.011, 13.104]]}, "structure_after_r2SCAN": {"cell_angstrom": [10.5, 10.5, 30.0], "elements": "O O O O Si O Si O O O O O Si O O Si Si Si O Si Si O O O Si O Si O O Si O O O Si O O O O O Si Si O O Si O O O O O Si Si O O O O O O Si Si O Si O O O Si Si O O Si O O Si O Hf Hf O O O O O O O O O O O O Hf O O Hf Hf O O O Hf Hf O O Hf O Hf Hf O Hf Hf Hf Hf O O Hf O Hf O O O O O O O O O O Hf O O O O Hf Hf Hf Hf O O O O Hf O Hf O O Hf O O O Dy O O O O O Mo O Mo O O O O O Mo O O Mo O O Mo O Dy O O Mo O O", "tags": "01001111001000010100011011110001001000001110110010001011111100011010110121211222221112211222122211121112112111222212111121112122211212222221211111111111111111111111111111111", "positions_angstrom": [[7.958, 3.794, 7.472], [6.421, 8.836, 9.801], [5.118, 6.359, 5.172], [9.864, 5.05, 5.922], [3.212, 9.045, 9.377], [0.454, 2.878, 9.324], [5.625, 4.064, 11.006], [7.657, 8.955, 12.092], [9.252, 0.925, 7.624], [0.346, 1.408, 5.491], [6.845, 4.856, 11.727], [6.62, 9.999, 7.486], [1.799, 3.466, 8.435], [5.679, 4.941, 7.261], [5.818, 0.955, 5.313], [6.876, 8.597, 16.012], [1.825, 1.175, 6.168], [6.215, 8.849, 11.417], [1.164, 7.209, 6.379], [4.845, 2.131, 5.864], [5.746, 4.946, 5.628], [6.146, 3.81, 9.505], [8.791, 4.014, 10.266], [1.703, 10.051, 6.174], [2.549, 4.595, 11.049], [5.51, 7.405, 11.765], [0.43, 6.255, 11.599], [0.809, 4.667, 11.236], [5.318, 7.782, 7.502], [0.31, 5.913, 6.953], [3.46, 8.271, 5.827], [5.079, 2.659, 11.527], [8.858, 8.914, 8.653], [5.643, 9.071, 8.435], [3.884, 7.66, 9.834], [2.117, 8.838, 8.253], [7.311, 4.863, 5.164], [4.976, 3.59, 5.112], [1.847, 2.175, 7.456], [2.095, 8.552, 6.654], [9.295, 7.414, 9.257], [8.091, 8.01, 15.146], [8.734, 1.298, 9.937], [9.296, 1.217, 5.994], [8.716, 2.465, 16.67], [2.852, 3.861, 9.584], [4.357, 10.012, 8.753], [9.771, 6.56, 7.979], [8.062, 6.544, 9.903], [6.4, 3.652, 7.945], [5.002, 7.804, 5.902], [8.697, 2.614, 5.418], [0.024, 7.329, 10.377], [8.28, 0.032, 5.445], [0.275, 10.405, 9.759], [0.632, 9.479, 12.246], [4.337, 5.172, 11.148], [9.323, 0.051, 8.991], [9.654, 2.652, 10.258], [2.36, 6.249, 11.152], [6.719, 10.214, 5.849], [3.318, 1.574, 5.59], [5.481, 2.404, 7.374], [2.686, 3.579, 12.366], [1.213, 10.447, 11.077], [8.514, 4.124, 5.976], [2.637, 9.781, 10.661], [6.064, 8.851, 5.224], [8.216, 5.334, 11.001], [9.269, 5.979, 12.092], [1.253, 4.799, 7.686], [4.0, 6.927, 11.299], [5.998, 2.994, 22.823], [0.245, 8.305, 19.237], [7.462, 2.992, 24.216], [4.78, 1.476, 14.005], [8.417, 4.833, 15.081], [0.744, 6.494, 22.826], [0.745, 9.999, 22.823], [0.747, 2.997, 22.833], [8.72, 10.007, 22.625], [3.508, 8.248, 24.582], [4.651, 1.274, 21.03], [7.484, 4.527, 20.373], [6.928, 7.028, 19.597], [6.315, 4.74, 24.645], [3.472, 10.008, 22.627], [0.618, 1.096, 19.271], [10.522, 4.952, 16.911], [3.507, 4.746, 24.593], [4.884, 8.242, 23.116], [7.467, 6.491, 24.215], [4.793, 4.857, 20.951], [1.07, 8.247, 24.635], [8.723, 2.995, 22.634], [4.878, 1.244, 23.115], [4.05, 1.093, 12.206], [3.703, 10.261, 16.245], [5.303, 4.822, 16.902], [10.129, 1.247, 23.118], [4.506, 6.439, 18.855], [5.62, 8.145, 18.531], [3.538, 10.18, 20.409], [6.32, 8.242, 24.641], [3.38, 6.392, 20.539], [3.681, 3.012, 20.469], [7.467, 9.996, 24.212], [8.852, 2.974, 20.505], [7.807, 1.771, 19.359], [10.137, 1.375, 20.967], [2.217, 6.494, 24.212], [5.994, 9.994, 22.826], [2.215, 2.996, 24.22], [8.754, 4.746, 24.589], [9.774, 6.435, 18.948], [1.063, 1.244, 24.644], [5.226, 10.111, 11.774], [2.477, 1.586, 19.737], [2.249, 4.554, 20.492], [4.758, 3.36, 18.846], [8.754, 1.244, 24.59], [0.374, 8.276, 17.116], [9.996, 4.789, 20.94], [0.757, 4.956, 19.151], [6.312, 1.244, 24.641], [1.584, 9.727, 19.81], [3.505, 1.247, 24.589], [1.066, 4.748, 24.647], [10.132, 8.247, 23.113], [5.952, 4.942, 19.034], [7.902, 0.775, 17.695], [10.131, 4.744, 23.121], [9.744, 8.086, 20.925], [8.722, 6.497, 22.629], [8.759, 8.248, 24.582], [3.474, 6.492, 22.629], [2.216, 9.999, 24.21], [3.472, 2.999, 22.634], [4.879, 4.741, 23.12], [0.486, 4.28, 13.915], [5.996, 6.49, 22.83], [8.561, 6.37, 20.545], [9.74, 10.21, 18.474], [1.718, 6.901, 19.503], [4.27, 8.236, 20.921], [9.156, 8.244, 13.307], [4.63, 9.794, 18.856], [8.985, 10.554, 16.007], [10.025, 2.369, 11.868], [2.921, 10.224, 13.561], [3.274, 7.831, 12.54], [8.834, 4.242, 16.608], [1.108, 0.672, 17.038], [0.086, 9.915, 16.363], [2.984, 4.916, 15.355], [5.739, 7.606, 16.609], [7.688, 4.853, 17.797], [2.36, 4.398, 17.909], [1.911, 1.341, 11.599], [2.079, 8.704, 13.553], [1.126, 1.744, 14.13], [-0.149, 3.058, 19.005], [0.963, 2.896, 12.916], [6.125, 1.308, 16.905], [7.222, 9.298, 17.526], [3.729, 4.07, 16.756], [3.836, 2.4, 16.256], [1.126, 5.921, 15.222], [2.368, 7.835, 15.045], [6.144, 9.819, 15.154], [4.968, 0.687, 15.651], [0.374, 9.323, 14.653], [0.726, 6.988, 13.097]]}, "notes_on_the_results": {"known_limit": "Where our DFT code holds a lanthanide's 4f shell in the core, it uses pslibrary's PAW files with an added f projector. That projector was set by agreement with VASP, so a repeat in VASP isn't wholly independent. "}, "run_times": ["melt and quench of 2 cells with the learned potential PET-MAD, 64 runs (173 atoms): 3,286 to 8,444 s each on 4 vCPUs (AMD EPYC, Intel Xeon).", "r²SCAN relaxation in our DFT code, 126 runs (173 atoms): 131 to 970 s each on 16 vCPUs (AMD EPYC, Intel Xeon).", "HSE06 single point in our DFT code, 4 runs (173 atoms): 811 to 1,374 s each on 16 vCPUs (AMD EPYC, Intel Xeon)."]}